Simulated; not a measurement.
{"molecule": "IrCl(NH2)", "what": "How amidochloroiridium ionises, takes up an electron and breaks into ions, in the gas", "formula": "H2ClIrN", "ligands": {"NH2": "amido"}, "about": "Each species is calculated as one molecule in vacuum, in its lowest form found. Molecules are chosen to fill series, and some have never been made.", "series": ["The ions of MCl(NH2), in the gas", "The ions of Ir(NH2)X, in the gas", "The ions of IrClX, in the gas", "The ions of IrClₙ(NH2), in the gas", "The ions of IrCl₂₋ₙ(NH2)ₙ, in the gas", "Ions by the loss of Cl from MCl(NH2), in the gas", "Ions by the loss of X from Ir(NH2)X, in the gas", "Ions by the loss of Cl from IrClX, in the gas", "Ions by the loss of Cl from IrClₙ(NH2), in the gas", "Ions by the loss of NH2 from MCl(NH2), in the gas", "Ions by the loss of NH2 from Ir(NH2)X, in the gas", "Ions by the loss of X from IrClX, in the gas", "Ions by the loss of NH2 from IrClₙ(NH2), in the gas"], "method": {"program": "PySCF 2.15.1, with density fitting. Our own code converges most of its orbitals, by direct minimisation, moves the atoms, and does some of its sums in a faster order.", "structures": "Relaxed in ωB97X-D3(BJ) and def2-TZVP (def2-SVP on C and H past 12 atoms), with core potentials beyond Kr, and with diffuse s and p functions for an anion. Differences of its forces gave the harmonic vibrations. Hirshfeld's charges and spins rest on spherical, spin-restricted Hartree–Fock atoms in their ground configurations, with fractional fillings.", "search": "A neutral's shapes, conformers and spins were searched with the learned potential OrbMol-v2, and then with DFT. Each ion was relaxed in its likely spins, first in def2-SVP, from the neutral's structure, from forms that the potential proposed and, with up to 8 atoms, from stretched and bent ones. It's the lowest form that any start reached, even if its bonds changed. Other isomers weren't searched for, and may lie lower.", "energies": "Differences of single points on those structures, with all electrons and scalar relativity (X2C), in x2c-TZVPPall with diffuse s, p and d functions (on H, x2c-TZVPall with a diffuse s). Each electronic state is the lowest found in ωB97X-D3(BJ), and the other methods start from it. Open shells are unrestricted, and so is a singlet where that was found to lower it. The main method is ωB97M-V, whose VV10 term is added after convergence, and B2GP-PLYP is a double hybrid. Each species has the spin that is lowest in ωB97M-V, unless all three other functionals put another lower. PBE0, and r²SCAN more so, tend to spread a hole or an extra electron too widely, which makes such ions too stable. An anion counts only if it holds its electron, in ωB97M-V and at its own structure, since the energy of one that doesn't depends on the basis.", "CCSD(T)": "On BHandHLYP's determinant of the same state, in x2c-QZVPPall with diffuse s to f functions (on H, x2c-TZVPPall with diffuse s and p). The empty orbitals are cut to the natural ones with fillings over about 10⁻⁴, and MP2 adds the rest. The valence is correlated, with the outer core of groups 1 to 12 and the filled d shell of groups 13 and 14. It isn't extrapolated to a complete basis.", "shared_terms": "Every method's value includes the same spin–orbit shift, from two-component X2C with Boettger's screening, in a split-valence basis, with 30% exact and 70% non-collinear Slater exchange, whose spin part is scaled where a transition metal's spin would otherwise change. In tests that scaling itself lowered a state by up to 0.14 eV (2% of an ionisation energy), and which states had it isn't recorded. The shift can also miss much of a degenerate level's lowering, which matters most in small radicals of heavy metals. Adiabatic values and thresholds are for 0 K, with the same unscaled zero-point energies. Vertical ones have none. An affinity is positive where the anion lies below the neutral.", "neutrals_whose_search_was_refined_in_PBE0-D3(BJ)_in_dft": ["IrCl", "NH2"]}, "checks_against_measurements": ["On 24 measured vertical ionisation energies of transition metals' compounds (d⁰ and d¹⁰ halides and oxides, metallocenes and two carbonyls), ωB97M-V is off by a mean of 0.22 eV (2.3%), which passes the limit of 5% that was set beforehand, as do its trends. It had no case like this one, so this counts as unchecked.", "On 23 measured adiabatic ionisation energies of transition metals' compounds (small oxides, carbonyls, Cp compounds and three monofluorides), ωB97M-V is off by a mean of 0.22 eV (2.9%), which passes the limit of 5% that was set beforehand, as do its trends. It had no case like this one, so this counts as unchecked.", "On 36 measured adiabatic electron affinities of transition metals' compounds (mostly oxides and carbonyls, with only two halides), ωB97M-V is off by a mean of 0.20 eV (9.8%), which passes the limit of 12% that was set beforehand, as do its trends. It had no case like this one, so this counts as unchecked.", "On 14 measured vertical detachment energies (two thirds of them of metal halides' closed-shell anions), ωB97M-V is off by a mean of 0.13 eV (2.7%), but that is too few to judge. It gave no value for 1 more. Its mean signed error is -2.0%, and its largest is 0.22 eV. Its differences between related molecules are 17% off, and 5 of the 5 that are clearly not zero have the right sign. The other methods' mean errors are PBE0-D3(BJ) 11.1% on 14, r²SCAN-D4 15.0% on 14, B2GP-PLYP-D3(BJ) 5.4% on 14, CCSD(T) 1.2% on 14.", "On 16 measured thresholds of dissociative ionisation (of halomethanes, three hydrides and three carbonyls), ωB97M-V is off by a mean of 0.25 eV (2.1%), which passes the limit of 3% that was set beforehand, as do its trends. It had no case like this one, so this counts as unchecked.", "Vertical affinities and the other thresholds have no check of their own."], "check_of_the_search": "120 of these molecules, of up to 25 atoms, were drawn at random and calculated again from other starts, with twice the search. Of 63 main-group ones, 59 kept their ionisation energies and adiabatic affinity within 0.05 eV (about 0.5% of an ionisation energy), and in 1 a value changed by over 0.2 eV or only one search found the ion. Of 57 with a transition metal, 54 kept their ionisation energies and adiabatic affinity within 0.05 eV (about 0.5% of an ionisation energy), and in none a value changed by over 0.2 eV or only one search found the ion.", "check_in_a_second_code": "Psi4 1.11 repeated ωB97M-V's single points for 56 small molecules drawn at random, from its own first guess and with no search for the electronic state. Of 99 adiabatic ionisation energies and affinities, 88 agree within 0.02 eV (about 0.2% of an ionisation energy, or 1% of an affinity), and 9 differ by over 0.1 eV. In 8 of those Psi4's total energies are the higher, as they would be if it stopped in a higher state. The median difference is 0.3 meV. ", "doubts": ["Some of these results are doubtful; see the notes after them."], "ionisation": {"vertical_ionisation_energy": {"eV": {"ωB97M-V": 8.91, "PBE0-D3(BJ)": 8.8, "r²SCAN-D4": 8.81, "B2GP-PLYP-D3(BJ)": 9.15, "CCSD(T)": 8.95}, "agreement": "They agree on its sign, and span 0.35 eV (4% of ωB97M-V's).", "of_which_eV": {"spin–orbit": 0.03}}, "adiabatic_ionisation_energy": {"eV": {"ωB97M-V": 8.81, "PBE0-D3(BJ)": 8.65, "r²SCAN-D4": 8.62, "B2GP-PLYP-D3(BJ)": 8.68, "CCSD(T)": 8.81}, "agreement": "They agree on its sign, and span 0.19 eV (2% of ωB97M-V's).", "of_which_eV": {"zero-point": 0.02, "spin–orbit": 0.08}}, "the_ion's_relaxation_from_the_neutral's_structure_in_ωB97M-V_eV": -0.17, "the_orbital_that_is_emptied_in_ωB97M-V": {"percent_on": {"Ir 5d": 53, "Ir 6s": 36, "N 2p": 5, "Cl 3p": 5}, "rms_radius_Å": 1.4, "without_that_electron_it_is_a": "triplet"}}, "attachment": {"vertical_electron_affinity": {"eV": {"ωB97M-V": 1.8, "PBE0-D3(BJ)": 1.79, "r²SCAN-D4": 1.69, "B2GP-PLYP-D3(BJ)": 1.91, "CCSD(T)": 1.88}, "agreement": "They agree on its sign, and span 0.22 eV (12% of ωB97M-V's).", "of_which_eV": {"spin–orbit": -0.18}}, "adiabatic_electron_affinity": {"eV": {"ωB97M-V": 2.27, "PBE0-D3(BJ)": 2.14, "r²SCAN-D4": 2.03, "B2GP-PLYP-D3(BJ)": 2.29, "CCSD(T)": 2.21}, "agreement": "They agree on its sign, and span 0.26 eV (11% of ωB97M-V's).", "of_which_eV": {"zero-point": 0.04, "spin–orbit": -0.1}}, "anion's_vertical_detachment_energy": {"eV": {"ωB97M-V": 2.43, "PBE0-D3(BJ)": 2.34, "r²SCAN-D4": 2.26, "B2GP-PLYP-D3(BJ)": 2.47, "CCSD(T)": 2.49}, "agreement": "They agree on its sign, and span 0.23 eV (9% of ωB97M-V's).", "of_which_eV": {"spin–orbit": -0.04}}, "the_ion's_relaxation_from_the_neutral's_structure_in_ωB97M-V_eV": -0.35, "the_extra_electron's_orbital_in_the_relaxed_anion_in_ωB97M-V": {"percent_on": {"Ir 5d": 86, "Cl 3p": 10}, "rms_radius_Å": 1.4, "without_that_electron_it_is_a": "quartet"}}, "breaking": {"a_threshold_is": "The least energy that an electron has to bring, for two parts at rest in their lowest forms. An ion can appear later than that, since no barrier or rate of breaking is calculated, and attachment happens only at the molecule's resonances, which aren't calculated either. A negative threshold means that the step gives out energy. To break a bond into neutrals or an ion pair, an electron usually has to excite the molecule first, which can take several eV more than the energy given. Only the breaks that are listed were calculated, and another, such as one within a ligand or the loss of H2 or HX, may need less.", "breaks": [{"parts": [{"species": "Ir(NH2)", "name": "amidoiridium", "spins": {"Ir(NH2)": "triplet", "Ir(NH2)⁺": "quartet", "Ir(NH2)⁻": "doublet"}, "in_ωB97M-V_eV": {"adiabatic ionisation energy": 8.05, "adiabatic electron affinity": 0.89}}, {"species": "Cl", "name": "chlorine atom", "spins": {"Cl": "doublet", "Cl⁺": "triplet", "Cl⁻": "singlet"}, "in_ωB97M-V_eV": {"adiabatic ionisation energy": 12.99, "adiabatic electron affinity": 3.59}}], "thresholds": [{"bond dissociation energy at 0 K": "IrCl(NH2) → Ir(NH2) + Cl", "eV": {"ωB97M-V": 3.86, "PBE0-D3(BJ)": 3.92, "r²SCAN-D4": 4.09, "B2GP-PLYP-D3(BJ)": 3.78, "CCSD(T)": 3.9}, "agreement": "They agree on its sign, and span 0.31 eV (8% of ωB97M-V's).", "of_which_eV": {"zero-point": -0.07, "spin–orbit": 0.02}}, {"dissociative ionisation": "e⁻ + IrCl(NH2) → Ir(NH2)⁺ + Cl + 2 e⁻", "eV": {"ωB97M-V": 11.91, "PBE0-D3(BJ)": 11.89, "r²SCAN-D4": 12.16, "B2GP-PLYP-D3(BJ)": 11.86, "CCSD(T)": 12.04}, "agreement": "They agree on its sign, and span 0.30 eV (3% of ωB97M-V's).", "of_which_eV": {"zero-point": -0.05, "spin–orbit": 0.05}, "dissociation_energy_of_IrCl(NH2)⁺_into_these_in_ωB97M-V_eV": 3.1}, {"dissociative ionisation": "e⁻ + IrCl(NH2) → Ir(NH2) + Cl⁺ + 2 e⁻", "eV": {"ωB97M-V": 16.85, "PBE0-D3(BJ)": 16.89, "r²SCAN-D4": 17.12, "B2GP-PLYP-D3(BJ)": 16.66, "CCSD(T)": 16.8}, "agreement": "They agree on its sign, and span 0.46 eV (3% of ωB97M-V's).", "of_which_eV": {"zero-point": -0.07, "spin–orbit": 0.04}, "dissociation_energy_of_IrCl(NH2)⁺_into_these_in_ωB97M-V_eV": 8.04}, {"dissociative attachment": "e⁻ + IrCl(NH2) → Ir(NH2)⁻ + Cl", "eV": {"ωB97M-V": 2.98, "PBE0-D3(BJ)": 3.0, "r²SCAN-D4": 3.14, "B2GP-PLYP-D3(BJ)": 2.87, "CCSD(T)": 2.8}, "agreement": "They agree on its sign, and span 0.34 eV (11% of ωB97M-V's).", "of_which_eV": {"zero-point": -0.07, "spin–orbit": 0.04}, "dissociation_energy_of_IrCl(NH2)⁻_into_these_in_ωB97M-V_eV": 5.25}, {"dissociative attachment": "e⁻ + IrCl(NH2) → Ir(NH2) + Cl⁻", "eV": {"ωB97M-V": 0.28, "PBE0-D3(BJ)": 0.4, "r²SCAN-D4": 0.52, "B2GP-PLYP-D3(BJ)": 0.27, "CCSD(T)": 0.38}, "agreement": "They agree on its sign, and span 0.25 eV (89% of ωB97M-V's).", "of_which_eV": {"zero-point": -0.07, "spin–orbit": 0.06}, "dissociation_energy_of_IrCl(NH2)⁻_into_these_in_ωB97M-V_eV": 2.55}, {"ion pair": "e⁻ + IrCl(NH2) → Ir(NH2)⁺ + Cl⁻ + e⁻", "eV": {"ωB97M-V": 8.32, "PBE0-D3(BJ)": 8.37, "r²SCAN-D4": 8.59, "B2GP-PLYP-D3(BJ)": 8.35, "CCSD(T)": 8.51}, "agreement": "They agree on its sign, and span 0.27 eV (3% of ωB97M-V's).", "of_which_eV": {"zero-point": -0.05, "spin–orbit": 0.09}}]}, {"parts": [{"species": "IrCl", "name": "iridium monochloride", "spins": {"IrCl": "triplet", "IrCl⁺": "quartet", "IrCl⁻": "quartet"}, "in_ωB97M-V_eV": {"adiabatic ionisation energy": 9.02, "adiabatic electron affinity": 1.75}}, {"species": "NH2", "name": "amino radical", "spins": {"NH2": "doublet", "NH2⁺": "triplet", "NH2⁻": "singlet"}, "in_ωB97M-V_eV": {"adiabatic ionisation energy": 11.11, "adiabatic electron affinity": 0.67}}], "thresholds": [{"bond dissociation energy at 0 K": "IrCl(NH2) → IrCl + NH2", "eV": {"ωB97M-V": 3.37, "PBE0-D3(BJ)": 3.46, "r²SCAN-D4": 3.58, "B2GP-PLYP-D3(BJ)": 3.42, "CCSD(T)": 3.56}, "agreement": "They agree on its sign, and span 0.21 eV (6% of ωB97M-V's).", "of_which_eV": {"zero-point": -0.17, "spin–orbit": -0.1}}, {"dissociative ionisation": "e⁻ + IrCl(NH2) → IrCl⁺ + NH2 + 2 e⁻", "eV": {"ωB97M-V": 12.39, "PBE0-D3(BJ)": 12.43, "r²SCAN-D4": 12.63, "B2GP-PLYP-D3(BJ)": 12.51, "CCSD(T)": 12.58}, "agreement": "They agree on its sign, and span 0.24 eV (2% of ωB97M-V's).", "of_which_eV": {"zero-point": -0.17, "spin–orbit": -0.13}, "dissociation_energy_of_IrCl(NH2)⁺_into_these_in_ωB97M-V_eV": 3.58}, {"dissociative ionisation": "e⁻ + IrCl(NH2) → IrCl + NH2⁺ + 2 e⁻", "eV": {"ωB97M-V": 14.47, "PBE0-D3(BJ)": 14.56, "r²SCAN-D4": 14.66, "B2GP-PLYP-D3(BJ)": 14.5, "CCSD(T)": 14.68}, "agreement": "They agree on its sign, and span 0.21 eV (1% of ωB97M-V's).", "of_which_eV": {"zero-point": -0.24, "spin–orbit": -0.1}, "dissociation_energy_of_IrCl(NH2)⁺_into_these_in_ωB97M-V_eV": 5.67}, {"dissociative attachment": "e⁻ + IrCl(NH2) → IrCl⁻ + NH2", "eV": {"ωB97M-V": 1.61, "PBE0-D3(BJ)": 1.62, "r²SCAN-D4": 1.64, "B2GP-PLYP-D3(BJ)": 1.55, "CCSD(T)": 1.56}, "agreement": "They agree on its sign, and span 0.09 eV (6% of ωB97M-V's).", "of_which_eV": {"zero-point": -0.18, "spin–orbit": 0.06}, "dissociation_energy_of_IrCl(NH2)⁻_into_these_in_ωB97M-V_eV": 3.89}, {"dissociative attachment": "e⁻ + IrCl(NH2) → IrCl + NH2⁻", "eV": {"ωB97M-V": 2.7, "PBE0-D3(BJ)": 2.92, "r²SCAN-D4": 3.05, "B2GP-PLYP-D3(BJ)": 2.77, "CCSD(T)": 2.83}, "agreement": "They agree on its sign, and span 0.35 eV (13% of ωB97M-V's).", "of_which_eV": {"zero-point": -0.19, "spin–orbit": -0.1}, "dissociation_energy_of_IrCl(NH2)⁻_into_these_in_ωB97M-V_eV": 4.97}, {"ion pair": "e⁻ + IrCl(NH2) → IrCl⁺ + NH2⁻ + e⁻", "eV": {"ωB97M-V": 11.72, "PBE0-D3(BJ)": 11.89, "r²SCAN-D4": 12.1, "B2GP-PLYP-D3(BJ)": 11.87, "CCSD(T)": 11.86}, "agreement": "They agree on its sign, and span 0.38 eV (3% of ωB97M-V's).", "of_which_eV": {"zero-point": -0.18, "spin–orbit": -0.13}}]}], "notes": ["In ωB97M-V the lowest dissociative ionisation here is e⁻ + IrCl(NH2) → Ir(NH2)⁺ + Cl + 2 e⁻, at 11.91 eV. It's the lowest in the other methods too.", "In ωB97M-V the lowest dissociative attachment here is e⁻ + IrCl(NH2) → Ir(NH2) + Cl⁻, at 0.28 eV. It's the lowest in the other methods too."]}, "structures": [{"species": "IrCl(NH2)", "spin": "doublet", "⟨S²⟩_in_ωB97M-V": 0.79, "spins_relaxed": ["doublet", "quartet"], "electronic_energies_of_other_low_spins_over_this_one_eV": {"quartet": {"ωB97M-V": 0.01, "PBE0-D3(BJ)": 0.03, "r²SCAN-D4": 0.07, "B2GP-PLYP-D3(BJ)": 0.02}}, "starts_relaxed": {"by the learned potential": 50, "by DFT": 10}, "in_ωB97X-D3(BJ)": {"parts": [{"part": "Ir", "count": 1, "Hirshfeld_charge_e": 0.17, "Hirshfeld_spin": 1.0}, {"part": "Cl", "count": 1, "distances_Å": {"Ir–Cl": 2.209}, "Hirshfeld_charge_e": -0.21, "Hirshfeld_spin": 0.03}, {"part": "NH2", "count": 1, "distances_Å": {"Ir–N": 1.849}, "Hirshfeld_charge_e": 0.04, "Hirshfeld_spin": -0.03}], "angles_degrees": {"Cl–Ir–N": [152]}, "zero_point_energy_eV": 0.721, "harmonic_wavenumbers_cm⁻¹": "35 130 400 742 776 820 1612 3515 3592", "atoms_Å": "Ir 0.000 0.000 0.000; Cl -1.931 1.058 0.180; N 1.221 -1.279 0.541; H 1.095 -2.274 0.390; H 1.871 -1.129 1.306"}}, {"species": "IrCl(NH2)⁺", "spin": "triplet", "⟨S²⟩_in_ωB97M-V": 2.01, "spins_relaxed": ["singlet", "triplet", "quintet"], "electronic_energies_of_other_low_spins_over_this_one_eV": {"singlet": {"ωB97M-V": 0.18, "PBE0-D3(BJ)": 0.21, "r²SCAN-D4": 0.23, "B2GP-PLYP-D3(BJ)": 0.28, "note": "This is a mixture of spins (⟨S²⟩ is 0.88 in ωB97M-V), so the pure singlet's gap may differ much. It's probably about twice as large."}, "quintet": {"ωB97M-V": 0.5, "PBE0-D3(BJ)": 0.45, "r²SCAN-D4": 0.53, "B2GP-PLYP-D3(BJ)": 0.62}}, "starts_relaxed": {"by the learned potential": 64, "by DFT": 18}, "in_ωB97X-D3(BJ)": {"parts": [{"part": "Ir", "count": 1, "Hirshfeld_charge_e": 0.63, "Hirshfeld_spin": 1.52}, {"part": "Cl", "count": 1, "distances_Å": {"Ir–Cl": 2.122}, "Hirshfeld_charge_e": 0.11, "Hirshfeld_spin": 0.28}, {"part": "NH2", "count": 1, "distances_Å": {"Ir–N": 1.816}, "Hirshfeld_charge_e": 0.27, "Hirshfeld_spin": 0.2}], "angles_degrees": {"Cl–Ir–N": [122]}, "zero_point_energy_eV": 0.744, "harmonic_wavenumbers_cm⁻¹": "93 403 462 768 828 838 1583 3461 3567", "atoms_Å": "Ir 0.000 0.000 0.000; Cl -1.497 -0.279 -1.478; N -0.088 1.341 1.221; H -0.695 1.275 2.038; H 0.160 2.299 0.976"}}, {"species": "IrCl(NH2)⁻", "spin": "triplet", "⟨S²⟩_in_ωB97M-V": 2.01, "spins_relaxed": ["singlet", "triplet"], "electronic_energies_of_other_low_spins_over_this_one_eV": {"singlet": {"ωB97M-V": 0.24, "PBE0-D3(BJ)": 0.17, "r²SCAN-D4": 0.16, "B2GP-PLYP-D3(BJ)": 0.21, "note": "This is a mixture of spins (⟨S²⟩ is 0.74 in ωB97M-V), so the pure singlet's gap may differ much."}}, "starts_relaxed": {"by the learned potential": 44, "by DFT": 12}, "in_ωB97X-D3(BJ)": {"parts": [{"part": "Ir", "count": 1, "Hirshfeld_charge_e": -0.24, "Hirshfeld_spin": 1.75}, {"part": "Cl", "count": 1, "distances_Å": {"Ir–Cl": 2.328}, "Hirshfeld_charge_e": -0.47, "Hirshfeld_spin": 0.07}, {"part": "NH2", "count": 1, "distances_Å": {"Ir–N": 1.943}, "Hirshfeld_charge_e": -0.28, "Hirshfeld_spin": 0.17}], "angles_degrees": {"Cl–Ir–N": [180]}, "zero_point_energy_eV": 0.676, "harmonic_wavenumbers_cm⁻¹": "110 130 213 312 630 736 1578 3560 3635", "atoms_Å": "Ir 0.000 0.000 0.000; Cl -1.693 1.510 -0.520; N 1.420 -1.257 0.424; H 1.345 -2.261 0.348; H 2.342 -0.997 0.745"}}], "notes_on_the_results": {"doubts": ["The quartet of IrCl(NH2) lies too close to its doublet to be sure of its spin.", "In the reference determinant of CCSD(T), IrCl(NH2) is a mixture of spins (⟨S²⟩ is 0.91, against 0.75 for a pure doublet), which makes CCSD(T) and B2GP-PLYP-D3(BJ) less sure.", "In the reference determinant of B2GP-PLYP-D3(BJ), Ir(NH2)⁻ is a mixture of spins (⟨S²⟩ is 1.00, against 0.75 for a pure doublet), which makes B2GP-PLYP-D3(BJ) less sure.", "The doublet of IrCl⁻ lies too close to its quartet to be sure of its spin.", "In the reference determinant of CCSD(T), IrCl(NH2)⁺ at the neutral's structure is a mixture of spins (⟨S²⟩ is 2.21, against 2.00 for a pure triplet), which makes CCSD(T) and B2GP-PLYP-D3(BJ) less sure.", "In ωB97M-V, IrCl(NH2)⁻ at the neutral's structure is a mixture of spins (⟨S²⟩ is 0.47, against 0.00 for a pure singlet), and no energy is corrected for that."]}, "run_times": ["search over shapes, conformers and spins, with the learned potential OrbMol-v2, 2 runs (4 to 5 atoms): 18 to 20 s each on 4 vCPUs (AMD EPYC).", "ωB97X-D3(BJ) relaxations of a neutral species, with its vibrations, and its single points in four functionals and with spin–orbit coupling, and its ions at that structure, its Hartree–Fock orbitals and its dipole in small fields, in PySCF, 5 runs (1 to 5 atoms): 20 to 1,453 s each on 4 vCPUs (AMD EPYC, Intel Xeon).", "CCSD(T) in a quadruple-zeta basis, in PySCF, 12 runs (2 to 5 atoms): 127 to 595 s each on 8 vCPUs (AMD EPYC, Intel Xeon).", "search over the ions' shapes, conformers and spins, with the learned potential OrbMol-v2, 3 runs (3 to 5 atoms): 15 to 36 s each on 4 vCPUs (AMD EPYC).", "ωB97X-D3(BJ) relaxations of a cation, with its vibrations, and its single points in four functionals and with spin–orbit coupling, in PySCF, 5 runs (1 to 5 atoms): 14 to 1,265 s each on 4 vCPUs (AMD EPYC).", "ωB97X-D3(BJ) relaxations of an anion, with its vibrations, and its single points in four functionals and with spin–orbit coupling, in PySCF, 5 runs (1 to 5 atoms): 13 to 1,000 s each on 4 vCPUs (AMD EPYC, Intel Xeon).", "CCSD(T) in a quadruple-zeta basis, in PySCF, 6 runs (1 to 3 atoms): 6 to 10 s each on 4 vCPUs (AMD EPYC).", "a repeat of two charges' ωB97M-V single points, for the orbital between them, in PySCF (5 atoms): 133 s on 4 vCPUs (AMD EPYC)."]}